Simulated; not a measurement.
{"formula": "Sr6YRh(BO3)6", "space_group": "R-3", "property": "effective masses", "method": {"name": "r²SCAN without spin–orbit coupling or phonons, as the bare bands' conductivity masses, averaged over each edge's carriers at 300 K", "program": "The DFT code and BoltzTraP2 26.3.1"}, "notes": ["A carrier's mass is the harmonic mean over directions.", "The distance to the next band is the least at one k-point, among the states within 0.1 eV of the edge.", "Coordinates of k are in the reciprocal axes of the conventional cell.", "The remaining notes are on the crystal's structure and ground state.", "In our tests on compounds of Rh, Ir, Pd, Pt or Au with oxygen or a halogen, the gap in r²SCAN was typically 30 to 50% narrower than HSE06's, which may itself be too wide."], "caution": "Some of these results are doubtful; see the notes after them.", "values": {"electron_mass_mₑ": 9.4, "electron_masses_by_direction_mₑ": {"in the ab plane": 7.8, "along c": 16}, "electron_density_of_states_mass_mₑ": 11, "effective_density_of_conduction_states_at_300_K_per_cm3": 9.7e+20, "conduction_bottom_at": "Γ", "distance_to_the_next_conduction_band_eV": 0.0, "hole_mass_mₑ": 20, "hole_masses_by_direction_mₑ": {"in the ab plane": 18, "along c": 26}, "hole_density_of_states_mass_mₑ": 19, "effective_density_of_valence_states_at_300_K_per_cm3": 2.1e+21, "valence_top_at": "zone-boundary point k = (0.5, 0, 0.5)", "distance_to_the_next_valence_band_eV": 0.0}, "structure": {"cell": {"a": 12.231, "c": 9.116}, "sites": [["Sr", "18f", 0.0427, 0.4708, 0.3034], ["Y", "3a", 0, 0, 0], ["Rh", "3b", 0, 0, 0.5], ["B", "18f", 0.0562, 0.1928, 0.2408], ["O", "18f", 0.0071, 0.2631, 0.1873], ["O", "18f", 0.0322, 0.8726, 0.1534], ["O", "18f", 0.0419, 0.1631, 0.3895]], "relaxed_in": "r²SCAN", "starting_structure": "a calculated one from the Materials Cloud three-dimensional crystals database, as copied in the data set Massive Atomic Diversity"}, "ground_state": {"method": "r²SCAN", "program": "dft", "energy_above_hull_meV_per_atom": 0, "magnetic_order": "none"}, "notes_on_the_results": {"notes": ["Two bands meet at the conduction bottom."], "on_the_method": {"known_error": "We have no test on bands as narrow as its electrons' and holes', whose masses depend strongly on the functional, and whose real carriers often hop as small polarons."}}, "run_times": {"this_property": ["r²SCAN single point with band energies, 4 runs (32 atoms, 3×3×3 k-mesh): from 9 s (bands at 30 k-points) to 33 s (bands at 320 k-points) on 16 vCPUs (AMD EPYC), summing to 92 s.", "BoltzTraP2, band interpolation and Boltzmann transport (32 atoms, 5 bands, 166 irreducible k-points): 3 s on 4 vCPUs (Intel Xeon).", "Together these used 25 vCPU-minutes."]}}